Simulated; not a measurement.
{"formula": "Cs2TlNi2F7", "space_group": "I4/mmm", "property": "Bader charges", "method": {"name": "r²SCAN+U (U = 2.4 eV on Ni), with Bader's analysis of the density", "program": "our DFT code", "known_error": "In our tests on over 100 crystals, our DFT code's and VASP's mean charges of an element differed by 0.01 e in the median, and by about 0.3 e at most, in perchlorates, where our DFT code's match a calculation with all the electrons."}, "notes": ["A Bader charge is not an oxidation state: in a salt it's usually smaller, and in an alloy it also counts how the atoms share the space.", "Our own script averages the atoms' charges, and gives any maximum of the density on a bond between two like atoms of a non-metal or metalloid to those atoms.", "The values leave out spin–orbit coupling.", "The remaining notes are on the crystal's structure and ground state.", "In our tests on five chlorides and bromides, the gap in r²SCAN with a U was up to 1.5 eV too narrow. We have tested no fluoride, whose gap may be several eV too narrow.", "r²SCAN+U can choose the wrong magnetic order, or give one to a crystal that really has none."], "values": {"mean_charges_e": {"Cs": 0.9, "Tl": 0.89, "Ni": 1.49, "F": -0.81}, "mean_basin_volumes_Å3": {"Cs": 32.1, "Tl": 24.1, "Ni": 8.9, "F": 13.1}}, "structure": {"cell": {"a": 4.156, "c": 22.889}, "sites": [["Cs", "4e", 0, 0, 0.1847], ["Tl", "2a", 0, 0, 0], ["Ni", "4e", 0, 0, 0.4116], ["F", "2b", 0, 0, 0.5], ["F", "4e", 0, 0, 0.3248], ["F", "8g", 0, 0.5, 0.0891]], "relaxed_in": "r²SCAN+U (U = 2.4 eV on Ni)", "starting_structure": "a calculated one from the Alexandria database"}, "ground_state": {"method": "r²SCAN+U", "program": "our DFT code", "energy_above_hull_meV_per_atom": 18, "magnetic_order": "antiferromagnetic"}, "run_times": {"this_property": ["Our DFT code, r²SCAN+U single point with Bader charges (24 atoms, 100 k-points, spin-polarised): 70 s on 16 vCPUs (Intel Xeon)."]}}